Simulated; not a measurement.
{"material": "amorphous SiO₂/largely crystalline HfO₂ with an oxide layer of 50% Ca and 50% Pb", "family": "dipole layers between amorphous silica and largely crystalline hafnia", "design": {"dopant": "Ca", "codopant": "Pb", "share": 50}, "added_cations_1e14_per_cm2": {"Ca": 3.63, "Pb": 3.63}, "method": "Learned potentials made this structure. NEP89 quenched the two films, and PET-MAD relaxed them, and then, with every mass set to 25 u, melted the middle of the stack at 5000 K, held it at 3200 K for 4.5 ps, cooled it to 1400 K in 9 ps and then to 100 K, and relaxed it. r²SCAN at 500 eV (PAW, Γ point, dipole correction) then relaxed it for up to 12 steps, towards 0.12 eV/Å. Atoms tagged 0 stayed where the potentials put them, and those tagged 2 moved as one body. The undoped stacks' and crystalline oxides' values were calculated beforehand in the DFT code, with the same PAW files. A threshold shift is the vacuum step of a blank, which is the same stack with a layer of HfO₂, less this stack's.", "check_against_measurements": "This method missed its check: for six elements, differences between mean shifts were 0.32 V off, where 0.25 was allowed and predicting no change gives 0.44. That supports a large change's direction, and not its size. The other quantities are unchecked. No measured shift was compared for Ca. No measured shift was compared for Pb.", "limits": "There is no silicon channel, gate metal or fixed charge, and the layer was put at the interface by hand. The potentials have no explicit long-range electrostatics. PET-MAD's energies favour large dipoles more than r²SCAN's do, so it probably exaggerates differences between layers. The slab's free faces can set its gap. The melt's height is fixed by an assumed volume for each oxide, which the added thickness mostly repeats.", "note": "This is one small glass. Its step scatters from glass to glass by 0.6 to 1.2 V, depending on the layer, so only the mean of many is a prediction. A state's shares are as the DFT code divides it among the atoms, and another division would give other shares.", "zero_of_the_shifts": "The blank only adds HfO₂ to HfO₂, which should shift nothing, yet its vacuum step lies 0.26 ± 0.05 V from that of the stack with no layer, for an unknown cause. So the zero of these shifts is unsure by about that much, and those from the blank were mostly more negative than the measured ones.", "threshold_shift_of_all_cells_V": {"mean": -0.841, "standard_error": 0.073, "cells": 128, "mean_from_the_stack_with_no_layer": -0.576}, "r2SCAN": {"vacuum_step_hafnia_less_silica_eV": -1.131, "slab_gap_eV": 3.118, "highest_filled_state_shares": {"Si": 0.04, "O": 0.95, "Hf": 0.0, "Ca": 0.01, "Pb": 0.0}, "lowest_empty_state_shares": {"Si": 0.02, "O": 0.43, "Hf": 0.02, "Ca": 0.02, "Pb": 0.51}, "threshold_shift_V": -1.011, "largest_force_left_eV_per_angstrom": 0.124, "dopants": {"Ca": {"effective_coordination_number": 5.01, "oxygen_bond_angstrom": 2.366, "share_of_its_oxygens_on_Si": 0.61, "share_of_its_oxygens_on_Hf": 0.5}, "Pb": {"effective_coordination_number": 3.55, "oxygen_bond_angstrom": 2.375, "share_of_its_oxygens_on_Si": 0.71, "share_of_its_oxygens_on_Hf": 0.5}}, "Si_O_Si_bridges": 40, "oxygens_on_one_Si": 16, "O_O_bonds": 0}, "structure_from_the_learned_potentials": {"cell_angstrom": [10.5, 10.5, 29.0], "elements": "Si Si O O O Si O Si Si O O Si O O Si O O O O O O Si O O Si Si Si Si O O O Si O O O O Si O Si O O O O O Si O O O Si O O Si O Si O O Si O O O Si O Si O O O O O Si O Si O Hf O Hf O O O O O O O O O Hf Hf Hf Hf O O O O O O O Hf Hf Hf O O O O O Hf Hf O O O O Hf O Hf O O O Hf O Hf Hf O Hf O O Hf O O O O Hf Hf Hf O Hf O O O O O Hf O Hf O O O Ca O O Ca O Pb O Pb Pb Ca O Ca O O Pb O", "tags": "1101001110111000010010110100001001100010000000110111110001011111001110111111111111212121212221121122212222212222121221221212122121211121211112221111111111111111", "positions_angstrom": [[4.386, 4.785, 16.305], [5.698, 7.522, 9.395], [6.332, 1.3, 5.117], [3.713, 4.543, 12.284], [5.314, 8.679, 8.324], [4.929, 1.329, 5.97], [3.682, 2.218, 10.97], [8.314, 5.093, 10.168], [2.576, 0.729, 13.689], [9.841, 3.925, 6.844], [7.026, 4.803, 11.05], [8.812, 3.611, 14.81], [0.929, 2.851, 11.537], [1.359, 10.039, 5.363], [8.41, 9.022, 7.311], [3.289, 8.158, 5.544], [5.456, 6.79, 6.34], [8.791, 6.67, 9.949], [3.045, 9.826, 7.556], [9.927, 9.384, 6.882], [4.519, 6.594, 9.919], [8.284, 3.799, 7.305], [1.528, 0.842, 10.066], [3.511, 10.364, 14.691], [10.483, 0.13, 6.008], [7.938, 8.731, 13.073], [7.74, 1.018, 5.891], [6.879, 6.454, 7.034], [4.402, 2.863, 6.05], [0.426, 1.409, 6.878], [9.354, 1.565, 10.497], [3.821, 6.833, 6.323], [3.861, 0.31, 5.28], [5.66, 2.889, 12.634], [1.175, 5.294, 12.512], [8.003, 7.577, 6.706], [0.567, 2.962, 7.27], [3.082, 6.84, 7.801], [0.346, 2.009, 10.219], [7.867, 2.301, 6.878], [8.279, 9.181, 8.903], [9.19, 0.723, 5.137], [6.716, 6.516, 8.654], [3.444, 5.372, 5.696], [4.472, 10.071, 8.33], [1.948, 3.514, 6.696], [9.941, 3.749, 13.609], [4.088, 10.421, 9.861], [2.856, 9.693, 5.926], [4.39, 5.245, 17.923], [9.533, 4.49, 11.072], [3.419, 5.794, 9.011], [6.567, 8.14, 10.591], [0.131, 4.095, 12.182], [8.104, 3.951, 8.897], [0.556, 2.949, 8.888], [3.469, 4.04, 6.646], [9.024, 8.948, 14.283], [7.447, 10.14, 6.673], [9.616, 4.004, 16.197], [4.093, 2.941, 12.376], [2.9, 0.032, 12.189], [2.608, 5.697, 11.829], [3.121, 7.09, 12.391], [3.98, 4.497, 8.151], [5.157, 0.792, 7.504], [2.35, 5.504, 10.188], [7.081, 10.11, 13.326], [2.988, 0.773, 10.721], [7.414, 4.981, 6.609], [8.196, 8.174, 10.226], [8.752, 8.726, 11.636], [7.679, 6.608, 19.681], [0.758, 7.863, 18.174], [7.661, 1.367, 19.817], [4.157, 2.66, 18.331], [9.274, 0.143, 19.652], [3.975, 7.862, 18.195], [7.884, 7.995, 18.188], [9.249, 10.024, 16.584], [6.055, 0.225, 19.613], [9.479, 2.665, 20.171], [2.45, 9.577, 23.875], [4.878, 5.885, 15.232], [2.448, 2.892, 22.349], [2.419, 3.853, 18.511], [5.947, 8.141, 22.355], [9.607, 9.11, 18.395], [4.198, 6.738, 21.869], [5.956, 5.361, 19.884], [9.449, 9.573, 23.88], [7.698, 9.26, 22.062], [2.447, 1.516, 23.822], [9.53, 7.89, 20.197], [3.207, 2.252, 13.593], [4.2, 0.227, 23.447], [2.475, 9.198, 18.686], [9.434, 3.918, 18.393], [2.448, 6.767, 23.825], [0.698, 9.26, 22.059], [0.701, 6.739, 21.868], [7.723, 2.6, 18.216], [0.698, 4.01, 22.057], [5.948, 2.893, 22.349], [7.699, 0.226, 23.448], [2.446, 4.325, 23.876], [7.696, 6.74, 21.869], [5.502, 3.598, 16.39], [4.197, 1.489, 21.866], [7.699, 5.476, 23.448], [0.701, 1.488, 21.864], [9.448, 2.892, 22.349], [2.512, 5.362, 19.832], [5.95, 4.321, 23.878], [6.336, 10.493, 16.235], [4.198, 5.476, 23.45], [7.7, 1.488, 21.865], [7.914, 0.178, 15.18], [0.699, 5.476, 23.447], [9.449, 6.763, 23.822], [0.708, 1.269, 19.721], [4.199, 4.011, 22.061], [2.414, 7.866, 20.254], [9.448, 8.142, 22.353], [2.478, 0.102, 20.161], [4.201, 9.263, 22.058], [9.448, 1.512, 23.818], [9.459, 5.378, 19.824], [2.449, 8.143, 22.352], [4.216, 1.203, 19.736], [0.699, 0.227, 23.445], [5.948, 7.84, 20.182], [4.273, 6.592, 19.706], [0.861, 10.372, 18.214], [5.948, 9.57, 23.883], [7.001, 7.428, 13.384], [9.449, 4.323, 23.876], [0.725, 2.673, 18.253], [6.043, 3.877, 18.477], [2.401, 2.63, 20.19], [0.708, 6.504, 19.717], [5.949, 1.511, 23.817], [7.699, 4.011, 22.059], [5.946, 6.762, 23.824], [5.833, 9.15, 18.061], [5.963, 2.69, 20.211], [1.031, 0.647, 14.107], [4.557, 1.358, 16.198], [3.89, 0.027, 18.033], [4.526, 8.735, 13.146], [8.273, 2.091, 14.833], [0.925, 5.395, 15.749], [0.573, 9.336, 15.232], [7.48, 2.434, 11.244], [7.674, 5.162, 18.046], [5.992, 5.228, 12.947], [7.684, 4.729, 14.495], [0.732, 5.159, 18.011], [7.132, 6.525, 15.692], [2.825, 4.206, 16.279]]}, "structure_after_r2SCAN": {"cell_angstrom": [10.5, 10.5, 29.0], "elements": "Si Si O O O Si O Si Si O O Si O O Si O O O O O O Si O O Si Si Si Si O O O Si O O O O Si O Si O O O O O Si O O O Si O O Si O Si O O Si O O O Si O Si O O O O O Si O Si O Hf O Hf O O O O O O O O O Hf Hf Hf Hf O O O O O O O Hf Hf Hf O O O O O Hf Hf O O O O Hf O Hf O O O Hf O Hf Hf O Hf O O Hf O O O O Hf Hf Hf O Hf O O O O O Hf O Hf O O O Ca O O Ca O Pb O Pb Pb Ca O Ca O O Pb O", "tags": "1101001110111000010010110100001001100010000000110111110001011111001110111111111111212121212221121122212222212222121221221212122121211121211112221111111111111111", "positions_angstrom": [[4.652, 5.292, 15.996], [5.721, 7.537, 9.394], [6.332, 1.3, 5.117], [3.887, 4.62, 12.215], [5.314, 8.679, 8.324], [4.929, 1.329, 5.97], [3.924, 2.225, 11.017], [8.486, 5.021, 10.153], [2.598, 0.875, 13.681], [9.841, 3.925, 6.844], [7.404, 4.645, 11.253], [8.996, 3.976, 14.598], [1.2, 2.97, 11.464], [1.359, 10.039, 5.363], [8.41, 9.022, 7.311], [3.289, 8.158, 5.544], [5.456, 6.79, 6.34], [8.777, 6.654, 9.914], [3.045, 9.826, 7.556], [9.927, 9.384, 6.882], [4.563, 6.575, 9.912], [8.284, 3.799, 7.305], [1.704, 0.914, 10.087], [3.387, 10.62, 14.868], [10.483, 0.13, 6.008], [8.02, 9.05, 12.906], [7.74, 1.018, 5.891], [6.879, 6.454, 7.034], [4.402, 2.863, 6.05], [0.426, 1.409, 6.878], [9.554, 1.636, 10.704], [3.821, 6.833, 6.323], [3.861, 0.31, 5.28], [5.733, 2.979, 12.888], [1.357, 5.366, 12.547], [8.003, 7.577, 6.706], [0.567, 2.962, 7.27], [3.082, 6.84, 7.801], [0.507, 2.051, 10.255], [7.867, 2.301, 6.878], [8.279, 9.181, 8.903], [9.19, 0.723, 5.137], [6.716, 6.516, 8.654], [3.444, 5.372, 5.696], [4.472, 10.071, 8.33], [1.948, 3.514, 6.696], [9.935, 3.849, 13.271], [4.164, 10.412, 9.873], [2.856, 9.693, 5.926], [4.688, 5.754, 17.596], [9.95, 4.678, 10.752], [3.448, 5.803, 9.0], [6.607, 8.134, 10.586], [0.336, 4.214, 11.992], [8.104, 3.951, 8.897], [0.556, 2.949, 8.888], [3.469, 4.04, 6.646], [9.01, 9.08, 14.219], [7.447, 10.14, 6.673], [9.95, 4.341, 15.887], [4.216, 3.016, 12.411], [3.047, 0.12, 12.259], [2.763, 5.762, 11.801], [3.266, 7.156, 12.362], [3.98, 4.497, 8.151], [5.157, 0.792, 7.504], [2.394, 5.544, 10.195], [7.497, 10.608, 12.992], [3.151, 0.809, 10.775], [7.414, 4.981, 6.609], [8.223, 8.151, 10.191], [8.864, 8.764, 11.54], [8.046, 7.099, 19.353], [1.12, 8.361, 17.838], [8.028, 1.888, 19.492], [4.53, 3.17, 17.982], [9.635, 0.665, 19.344], [4.335, 8.359, 17.844], [8.257, 8.483, 17.87], [9.584, 10.471, 16.302], [6.436, 0.747, 19.298], [9.845, 3.185, 19.835], [2.829, 10.096, 23.537], [5.026, 6.423, 14.905], [2.827, 3.411, 22.012], [2.779, 4.36, 18.192], [6.327, 8.66, 22.017], [9.981, 9.609, 18.128], [4.578, 7.257, 21.531], [6.312, 5.87, 19.508], [9.829, 10.092, 23.542], [8.077, 9.779, 21.724], [2.827, 2.035, 23.484], [9.91, 8.403, 19.872], [3.24, 2.399, 13.596], [4.58, 0.746, 23.109], [2.85, 9.727, 18.334], [9.805, 4.406, 18.086], [2.828, 7.286, 23.487], [1.078, 9.779, 21.721], [1.08, 7.258, 21.53], [8.08, 3.103, 17.875], [1.077, 4.529, 21.719], [6.328, 3.412, 22.012], [8.079, 0.745, 23.11], [2.825, 4.844, 23.538], [8.076, 7.259, 21.531], [5.832, 4.176, 16.03], [4.576, 2.008, 21.528], [8.078, 5.995, 23.11], [1.08, 2.007, 21.526], [9.828, 3.411, 22.011], [2.871, 5.873, 19.51], [6.329, 4.84, 23.541], [6.578, 10.852, 15.888], [4.577, 5.995, 23.112], [8.079, 2.007, 21.527], [8.194, 0.55, 14.948], [1.078, 5.995, 23.109], [9.828, 7.282, 23.484], [1.083, 1.772, 19.396], [4.578, 4.53, 21.724], [2.792, 8.391, 19.907], [9.828, 8.661, 22.016], [2.853, 0.614, 19.826], [4.581, 9.782, 21.72], [9.828, 2.031, 23.48], [9.829, 5.891, 19.502], [2.829, 8.662, 22.014], [4.59, 1.725, 19.402], [1.079, 0.746, 23.108], [6.312, 8.346, 19.844], [4.627, 7.108, 19.37], [1.207, 10.869, 17.914], [6.327, 10.089, 23.546], [6.907, 7.906, 13.264], [9.828, 4.842, 23.539], [1.102, 3.164, 17.931], [6.402, 4.378, 18.118], [2.786, 3.138, 19.855], [1.083, 7.008, 19.383], [6.329, 2.03, 23.479], [8.078, 4.53, 21.722], [6.325, 7.281, 23.487], [6.194, 9.643, 17.793], [6.335, 3.217, 19.866], [0.998, 0.785, 13.882], [4.78, 1.794, 15.821], [4.285, 0.543, 17.734], [4.518, 8.542, 13.576], [8.308, 2.51, 14.639], [1.221, 5.772, 15.378], [0.693, 9.442, 14.961], [7.756, 2.262, 11.833], [8.055, 5.665, 17.709], [6.165, 5.325, 12.896], [7.981, 5.21, 14.335], [1.079, 5.65, 17.684], [7.474, 7.035, 15.502], [3.132, 4.641, 15.969]]}, "run_times": ["melt and quench of 2 cells with the learned potential PET-MAD, 64 runs (160 atoms): 2,418 to 5,605 s each on 4 vCPUs (AMD EPYC, Intel Xeon).", "r²SCAN relaxation, 128 runs (160 atoms): 101 to 1,026 s each on 16 vCPUs (AMD EPYC, Intel Xeon).", "HSE06 single point, 4 runs (160 atoms): 413 to 654 s each on 16 vCPUs (AMD EPYC)."]}